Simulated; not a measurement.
{"formula": "CuSCN", "space_group": "Pbca", "property": "relaxed structure and ground state", "method": {"name": "r²SCAN+D3", "program": "dft", "in_general": "The crystal is relaxed with density functional theory in a plane-wave PAW code, using r²SCAN+D3, with spin. That is r²SCAN, a meta-GGA functional, with the D3(BJ) correction for dispersion forces. DFT starts from a learned potential's guess (PET-MAD or PET-OMat) where that lies near the starting structure, and from the starting structure too where the guess goes far. A few collinear magnetic orders are tried wherever a moment survives, and the relaxation keeps the starting symmetry unless such an order lowers it. All this is at 0 K, for perfectly ordered crystals, without zero-point energy, spin–orbit coupling or a Hubbard U. D3 adds an attraction between pairs of atoms, whose strength goes by their elements and their numbers of neighbours. It is used with Becke–Johnson damping and without its three-body term. D4 has one, but its pair terms differ too, since they depend on charges and have other fitted numbers. In the binding between layers, chains or molecules, that difference outweighed the triples in about half of 38 crystals that we compared. For some elements the pairs' strength can change abruptly with the number of neighbours, which put steps of up to 75 meV per atom in the energies of their measured crystals as we scaled the cells. Such steps turned up with Cr, Mn, Fe, Co, Ni, Ge, Mo, Tc, Ru, Pd, In, Sn, W, Re, Tl and Pb, though seldom with some of them."}, "values": {"volume_Å3_per_atom": 15.77, "density_g_per_cm3": 3.2, "formation_energy_eV_per_atom": 0.154, "band_gap_eV": 2.55, "least_direct_gap_eV": 2.65, "magnetic_order": "none"}, "structure": {"cell": {"a": 6.519, "b": 10.953, "c": 7.069}, "sites": [["Cu", "8c", 0.1368, 0.1855, 0.1543], ["C", "8c", 0.1375, 0.5756, 0.7965], ["N", "8c", 0.1154, 0.022, 0.2346], ["S", "8c", 0.1728, 0.7149, 0.8825]], "relaxed_in": "r²SCAN+D3", "starting_structure": "a calculated one from the Materials Project", "before_relaxation": {"space_group": "Pbca", "cell": {"a": 6.659, "b": 11.005, "c": 7.223}, "sites": [["Cu", "8c", 0.1363, 0.1841, 0.1561], ["C", "8c", 0.1397, 0.5782, 0.7954], ["N", "8c", 0.118, 0.0194, 0.2319], ["S", "8c", 0.1738, 0.7165, 0.8825]]}}, "notes_on_the_results": {"notes": ["Relaxed CuSCN: space group Pbca, 32 atoms in the primitive cell, 15.77 Å³ per atom, 3.20 g/cm³", "Neighbours: Cu has 1 N at 1.88 Å and 3 S at 2.31 Å [CuNS₃ tetrahedron, angles 103 to 115°]. C has 1 N at 1.16 Å and 1 S at 1.66 Å (N–C–S 179°). N has 1 C at 1.16 Å and 1 Cu at 1.88 Å (C–N–Cu 168°). S has 1 C at 1.66 Å and 3 Cu at 2.31 Å. The shortest Cu–Cu distance is 3.53 Å.", "Formation energy: 0.154 eV per atom, from fcc Cu (space group Fm-3m), graphite (space group P6_3/mmc), N₂ molecules and orthorhombic S₈ (space group Fddd).", "Magnetism: no moments survive from a start with parallel spins.", "Band gap (r²SCAN+D3): 2.55 eV, indirect, from Γ to a point near k = (0, 0.5, 0.41). The least direct gap is 2.65 eV, at Γ. Here k is in the reciprocal axes of the conventional cell."]}, "run_times": {"this_calculation": ["The learned potential PET-MAD, first guess at the structure, which DFT may not use (32 atoms): 11 s on 4 vCPUs (Intel Xeon).", "r²SCAN+D3 single point, 2 runs (32 atoms): 8 s (24 k-points, spin-polarised) and 10 s (72 k-points) on 16 vCPUs (AMD EPYC).", "r²SCAN+D3 relaxation (32 atoms, 24 k-points, 6 steps): 9 s on 16 vCPUs (AMD EPYC).", "r²SCAN+D3 single point with band energies, 3 runs (32 atoms, 24 k-points): from 7 s (bands at 14 k-points) to 13 s (bands at 15 k-points) on 16 vCPUs (AMD EPYC), summing to 31 s.", "s-dftd3, D3 dispersion energies at several volumes (32 atoms): 1 s on 4 vCPUs (Intel Xeon).", "Together these used 16 vCPU-minutes."]}}